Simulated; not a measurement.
{"formula": "LaY2InN", "space_group": "P4/mmm", "property": "electric field gradients and quadrupole couplings", "method": {"name": "r²SCAN", "program": "dft", "known_error": "In our tests on 74 crystals, 83 quadrupole couplings of various elements lay typically 10% from the measured ones, and within 25% four times in five, though small ones can be far off."}, "notes": ["The gradients are for atoms at rest. Vzz is the tensor's principal value of largest size. A coupling is the size of eQVzz/h, for the isotope's tabulated quadrupole moment Q (Stone, IAEA, INDC(NDS)-0833, 2021).", "Spin–orbit coupling is left out, which can move the gradients at and beside In. In our tests it moved some heavy elements' by next to nothing, and Bi's in Bi₂Se₃ by over half."], "caution": "Some of these results are doubtful; see the notes after them.", "structure": {"cell": {"a": 4.865, "c": 5.072}, "sites": [["La", "1a", 0, 0, 0], ["Y", "2e", 0, 0.5, 0.5], ["In", "1c", 0.5, 0.5, 0], ["N", "1b", 0, 0, 0.5]], "relaxed_in": "r²SCAN", "starting_structure": "a calculated one from the Alexandria database"}, "values": {"sites": {"La": {"Vzz_1e21_V_per_m2": -20.9, "asymmetry": 0.0, "isotope": "139La", "quadrupole_coupling_size_MHz": 104, "highest_NQR_line_MHz": 22.3}, "Y": {"Vzz_1e21_V_per_m2": -16.0, "asymmetry": 0.07}, "In": {"Vzz_1e21_V_per_m2": 3.97, "asymmetry": 0.0, "Vzz_axis": "along c", "isotope": "115In", "quadrupole_coupling_size_MHz": 74.1, "highest_NQR_line_MHz": 12.3}, "N": {"Vzz_1e21_V_per_m2": -1.53, "asymmetry": 0.0, "isotope": "14N", "quadrupole_coupling_size_MHz": 0.758, "highest_NQR_line_MHz": 0.569}}}, "ground_state": {"method": "r²SCAN", "program": "dft", "energy_above_hull_meV_per_atom": 46, "magnetic_order": "none"}, "notes_on_the_results": {"notes": ["By Löwdin's projections, In's p orbital along the axis of Vzz holds 0.90 electrons, and the two across it 0.88 each on average. These counts move charge from anions to cations, so they compare only between sites with like neighbours, and to about 0.03 electron. In our tests an imbalance of under 0.2 electron followed the gradient poorly.", "At La, Y and N, a coarser mesh of k-points may change the gradient by up to a quarter, or by 0.04 × 10²¹ V/m² where it is small."]}, "run_times": {"this_property": ["r²SCAN single point with electric field gradients, 2 runs (5 atoms): 10 s (1,568 k-points) and 25 s (3,168 k-points) on 4 vCPUs (AMD EPYC).", "r²SCAN single point (5 atoms, 686 k-points): 11 s on 4 vCPUs (AMD EPYC).", "Together these used 3.1 vCPU-minutes."]}}